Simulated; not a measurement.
{"material": "amorphous Zn₅₃Sn₃₉Ga₈ oxide", "nominal_atomic_percent": {"Ga": 3.29, "O": 58.85, "Sn": 16.05, "Zn": 21.81}, "how_its_cells_were_made": "The learned potential PET-MAD-S 1.6 cooled 6 melts of about 101 atoms (starting temperature 3300 to 3600 K) at 72 to 80 K/ps, with its pressure corrected to DFT's, to 45% of their starting temperature, and then to 300 K in a few ps. VASP, in r²SCAN+rVV10 without spin, then relaxed each glass's atoms and volume at 0 K. Springs kept the hot anions from pairing. So fast a quench leaves more disorder than a real glass has, and the composition may really crystallise or unmix.", "cell": "Number 4 of 6. One cell's values scatter about the glass's.", "atoms_in_the_cell": {"Ga": 4, "O": 60, "Sn": 16, "Zn": 22}, "structure": {"method": "A learned potential's quench, last relaxed in r²SCAN+rVV10 by our DFT code.", "cubic_cell_side_angstrom": 10.73, "positions_angstrom": {"Ga": [[7.12, 7.07, 5.49], [3.89, 8.36, 0.16], [1.12, 3.74, 2.65], [5.28, 1.62, 6.24]], "O": [[7.09, 2.69, 7.84], [2.4, 10.31, 3.45], [8.2, 7.04, 9.29], [8.79, 2.22, 5.42], [3.68, 4.55, 4.86], [7.84, 10.5, 9.03], [1.48, 3.79, 7.62], [9.07, 7.11, 5.91], [5.98, 6.63, 3.99], [4.22, 10.16, 0.7], [6.01, 3.05, 5.32], [9.41, 4.71, 6.91], [4.26, 4.33, 8.25], [5.25, 4.4, 2.62], [6.42, 0.2, 6.05], [10.32, 7.58, 0.59], [3.67, 9.27, 6.14], [10.59, 4.83, 1.73], [5.38, 9.55, 3.33], [0.68, 3.14, 10.22], [7.63, 1.01, 3.24], [6.0, 4.52, 10.32], [0.59, 4.0, 4.43], [10.38, 2.32, 2.53], [10.05, 9.97, 3.13], [2.79, 8.75, 9.28], [2.3, 5.27, 2.32], [3.01, 7.41, 3.86], [0.4, 7.46, 8.34], [2.12, 7.95, 1.0], [0.05, 9.93, 9.35], [6.26, 8.28, 6.66], [10.03, 1.69, 8.21], [6.44, 1.7, 10.36], [7.61, 6.68, 1.57], [8.43, 4.63, 4.31], [3.94, 2.98, 10.66], [2.42, 1.32, 9.69], [3.85, 1.37, 5.1], [9.2, 10.05, 6.18], [9.4, 1.44, 0.19], [7.06, 9.39, 1.02], [4.44, 1.74, 7.86], [8.77, 3.82, 9.62], [6.64, 5.53, 6.51], [4.65, 7.43, 1.72], [7.84, 3.56, 1.81], [5.09, 10.0, 8.59], [0.9, 8.95, 5.6], [0.79, 1.15, 4.89], [5.04, 7.45, 9.69], [2.43, 5.55, 9.78], [3.58, 6.71, 7.06], [1.15, 6.02, 6.09], [7.8, 8.47, 4.17], [10.55, 6.99, 3.66], [1.33, 0.29, 1.0], [1.72, 0.2, 7.31], [4.93, 1.69, 2.12], [2.28, 2.29, 2.48]], "Sn": [[5.44, 2.94, 9.1], [8.24, 1.71, 9.31], [4.51, 8.25, 7.88], [6.52, 8.06, 2.51], [2.45, 3.55, 9.36], [0.72, 0.62, 2.91], [9.83, 8.72, 4.62], [10.21, 5.52, 5.1], [0.96, 8.34, 10.07], [0.79, 6.59, 1.91], [7.66, 3.81, 6.21], [4.05, 5.86, 3.23], [0.41, 1.06, 10.02], [8.65, 2.68, 3.4], [3.27, 1.24, 0.98], [2.38, 0.0, 5.44]], "Zn": [[7.97, 0.28, 4.93], [4.43, 2.82, 3.79], [7.38, 9.79, 7.39], [2.02, 4.16, 5.77], [9.64, 3.52, 0.64], [7.63, 5.4, 9.95], [5.37, 9.51, 5.22], [5.95, 3.18, 1.19], [1.83, 6.1, 7.97], [10.34, 3.7, 8.35], [2.32, 7.55, 5.6], [10.3, 1.22, 6.35], [3.33, 0.16, 8.43], [9.35, 6.71, 7.86], [0.35, 9.46, 7.43], [4.71, 5.11, 6.46], [8.4, 8.0, 0.23], [6.22, 0.25, 2.2], [6.2, 10.26, 10.16], [4.43, 5.65, 9.85], [3.53, 8.95, 2.8], [7.15, 5.21, 2.73]]}}, "density": {"method": "The volume that VASP's r²SCAN+rVV10 gave after the learned potential's quench.", "known_error": "It was 4% from the measured density (root mean square) in 45 oxide glasses and dense films.", "g_per_cm3": 6.15}, "thermal_conductivity": {"method": "Calculated by the harmonic theory of Allen and Feldman, in r²SCAN+rVV10 without spin, by our plane-wave PAW DFT code. That relaxed the cell's atoms again at its volume, to 0.003 eV/Å, and found its force constants by perturbation theory, at 500 eV and Γ. They were interpolated to 4×4×4 wavevectors, with the long-ranged forces of the Born charges. A mode's diffusivity sums its couplings to the others by the heat flux, and we gave that sum's delta function a Gaussian's standard deviation of 1 meV, which is four spacings of the lower half of the modes. The modes have Bose–Einstein statistics, and the structure is frozen at every temperature. Anharmonicity, the long free paths of sound waves, any electrons' heat and a film's interfaces are left out.", "known_error": "It usually reads low, and it failed its check on films. For about 55 bulk oxide glasses at room temperature, it gave a median 0.8 of the measured value, and 0.65 to 1.1 for eight in ten. About a quarter of those were measured as diffusivities, which we multiplied by our own heat capacities. For 19 oxide and nitride films the median was 0.8 too, but that range was 0.5 to 1.6, and it predicted the changes between one laboratory's films no better than assuming none. In–Zn and In–Ga–Zn oxides read 0.45 to 0.75, and no oxide of Hf or Zr could be checked. Other temperatures are nearly unchecked, and the cold values can be much lower still, as Si₃N₄'s was at 100 K.", "at_300_k_w_per_m_k": 0.829, "along_x_y_and_z_at_300_k_w_per_m_k": [0.84, 0.823, 0.825], "by_temperature_w_per_m_k": {"100 K": 0.461, "150 K": 0.608, "200 K": 0.71, "250 K": 0.78, "300 K": 0.829, "400 K": 0.889, "500 K": 0.921, "600 K": 0.94}}, "dielectric_response": {"method": "Perturbation theory in r²SCAN+rVV10 by our DFT code, on a shifted 2×2×2 mesh, with the ions' part from the harmonic modes at Γ. One soft mode can dominate that part in a cell.", "known_error": "These weren't themselves checked against measurements. In 356 oxide cells both constants were a median 2% above those of a method in VASP, whose static constant erred by about 25% against measured oxides. That one was 1.6 to 1.8 times too high for five of nine films with much La or Zr, and only 0.4 to 0.6 of the four highest measured constants, those of Nb₂O₅, SrTa₂O₆, LaLuO₃ and a bismuth borate.", "electronic_dielectric_constant": 4.16, "static_dielectric_constant": 19.8, "mean_born_charges_e": {"Ga": 3.03, "O": -2.06, "Sn": 3.95, "Zn": 2.2}}, "run_times": ["r²SCAN+rVV10 relaxation, perturbation theory with a field and Allen–Feldman sums in our DFT code (102 atoms): 726 s on 16 vCPUs (AMD EPYC)."]}